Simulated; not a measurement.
{"formula": "YSbS3", "space_group": "P2_1/m", "property": "phonon spectrum", "method": {"name": "harmonic phonons by finite displacements in r²SCAN+rVV10", "program": "The DFT code for the forces and phonopy 4.13 for the interpolation, with our own scripts for the force constants and sums", "known_error": "In our tests of r²SCAN on insulators without moments, the highest optical frequency at Γ, without any longitudinal shift, was typically 1.3% from the measured one (91 crystals) and the entropy at 298 K 1.2% (62), with nine in ten within about 6 and 4%, but one soft polar mode was 30% too low."}, "notes": ["The force constants are from frozen waves at 8 distinct wavevectors, on a superlattice that is at least 7 Å across.", "The LO–TO splitting is from Born charges and ε∞ found by perturbation theory with r²SCAN.", "On a superlattice under 10 Å across the displacements may be off by 5% or more, since it has few of the long waves on which they rest.", "The sums over the modes are given whether or not the crystal survives to each temperature, and leave out anharmonicity and thermal expansion.", "An instability between the calculated wavevectors could be missed, as could a weak one to a uniform strain.", "The Debye temperature is that of a Debye spectrum with the same mean frequency, and can lie far from the usual one, which rests on the sound waves.", "The dispersion's lines are in the reciprocal axes of the conventional cell, and run from Γ up to the wave that doubles the primitive cell. A point with * is interpolated, which is least sure for the lowest branches, and can make a real mode imaginary. At ζ = 0 the longitudinal modes have their shift for that direction. On a superlattice under 10 Å across, a low mode with * can be off by half or more, as one was in our test of HfVGe.", "Wavevectors q are in the reciprocal axes of the conventional cell.", "The values leave out spin–orbit coupling.", "The remaining notes are on the crystal's structure and ground state.", "Without spin–orbit coupling, a narrow gap in r²SCAN+rVV10 of a compound of Sb, Te, Hg or Tl can be too wide as well as too narrow."], "caution": "The crystal's structure or ground state is in some doubt; see the notes after the results.", "structure": {"cell": {"a": 7.529, "b": 3.992, "c": 7.664, "beta": 94.54}, "sites": [["Y", "2e", 0.0853, 0.25, 0.241], ["Sb", "2e", 0.4096, 0.25, 0.8234], ["S", "2e", 0.1298, 0.25, 0.6258], ["S", "2e", 0.462, 0.25, 0.3345], ["S", "2e", 0.8115, 0.25, 0.9727]], "relaxed_in": "r²SCAN+rVV10", "starting_structure": "a calculated one from the Alexandria database"}, "values": {"has_imaginary_modes": false, "highest_frequency_cm-1": 344, "optical_frequencies_at_gamma_cm-1": [65, 65, 69, 92, 100, 101, 123, 131, 160, 181, 182, 186, 191, 195, 196, 218, 233, 234, 238, 244, 255, 263, 266, 284, 300, 301, 340], "frequencies_at_zone_boundary_cm-1": {"q = (0, 0, 1/2)": [47, 49, 50, 56, 65, 77, 84, 86, 89, 124, 141, 144, 182, 190, 191, 192, 195, 203, 211, 218, 243, 244, 247, 261, 269, 287, 292, 306, 318, 339], "q = (1/2, 0, 0)": [48, 50, 56, 59, 70, 89, 90, 98, 106, 116, 118, 157, 178, 185, 190, 191, 201, 215, 216, 220, 241, 250, 253, 255, 263, 265, 300, 308, 324, 344], "q = (1/2, 0, 1/2)": [48, 60, 65, 68, 72, 74, 84, 89, 110, 125, 131, 134, 172, 184, 191, 205, 207, 216, 219, 222, 230, 232, 246, 266, 266, 270, 292, 312, 312, 344], "q = (1/2, 1/2, 1/2)": [66, 66, 83, 83, 87, 87, 97, 97, 124, 124, 175, 175, 186, 186, 199, 199, 212, 212, 224, 224, 231, 231, 238, 238, 272, 272, 274, 274, 316, 316], "q = (1/2, 1/2, 0)": [71, 71, 82, 82, 92, 92, 104, 104, 125, 125, 168, 168, 180, 180, 200, 200, 204, 204, 220, 220, 239, 239, 246, 246, 261, 261, 286, 286, 313, 313], "q = (0, 1/2, 1/2)": [72, 72, 86, 86, 102, 102, 112, 112, 116, 116, 174, 174, 181, 181, 183, 183, 207, 207, 220, 220, 245, 245, 253, 253, 269, 269, 276, 276, 313, 313], "q = (0, 1/2, 0)": [76, 76, 86, 86, 98, 98, 113, 113, 121, 121, 164, 164, 171, 171, 189, 189, 216, 216, 228, 228, 233, 233, 252, 252, 263, 263, 285, 285, 312, 312]}, "dispersion_cm-1": {"(ζ, 0, 0)": {"ζ = 0": [0, 0, 0, 65, 65, 69, 92, 100, 101, 123, 146, 160, 181, 182, 191, 191, 195, 218, 226, 233, 238, 244, 244, 255, 263, 278, 299, 301, 330, 340], "ζ = 1/4*": [29, 31, 54, 61, 68, 78, 83, 91, 108, 121, 138, 159, 180, 183, 191, 191, 196, 217, 223, 225, 236, 249, 250, 255, 262, 272, 298, 306, 327, 342], "ζ = 1/2": [48, 50, 56, 59, 70, 89, 90, 98, 106, 116, 118, 157, 178, 185, 190, 191, 201, 215, 216, 220, 241, 250, 253, 255, 263, 265, 300, 308, 324, 344]}, "(0, ζ, 0)": {"ζ = 0": [0, 0, 0, 65, 69, 79, 92, 100, 101, 123, 131, 160, 182, 186, 187, 191, 196, 218, 233, 234, 238, 244, 255, 263, 266, 284, 300, 301, 309, 340], "ζ = 1/4*": [36, 59, 69, 87, 92, 95, 99, 116, 125, 136, 140, 146, 177, 179, 185, 187, 215, 222, 224, 227, 237, 239, 253, 260, 260, 278, 284, 296, 305, 329], "ζ = 1/2": [76, 76, 86, 86, 98, 98, 113, 113, 121, 121, 164, 164, 171, 171, 189, 189, 216, 216, 228, 228, 233, 233, 252, 252, 263, 263, 285, 285, 312, 312]}, "(0, 0, ζ)": {"ζ = 0": [0, 0, 0, 65, 65, 69, 92, 100, 101, 123, 131, 160, 181, 182, 187, 191, 195, 197, 218, 233, 238, 244, 255, 261, 263, 281, 288, 301, 324, 340], "ζ = 1/4*": [28, 30, 47, 62, 64, 65, 89, 89, 98, 129, 135, 152, 179, 187, 191, 192, 195, 195, 218, 225, 240, 244, 253, 258, 268, 287, 288, 303, 322, 339], "ζ = 1/2": [47, 49, 50, 56, 65, 77, 84, 86, 89, 124, 141, 144, 182, 190, 191, 192, 195, 203, 211, 218, 243, 244, 247, 261, 269, 287, 292, 306, 318, 339]}}, "density_of_states": {"bin_width_cm-1": 20, "percent_of_modes": [0, 1, 3, 8, 10, 6, 6, 3, 6, 9, 8, 9, 9, 8, 5, 5, 2, 1]}, "mean_frequency_cm-1": 184, "mean_frequency_by_element_cm-1": {"Y": 140, "Sb": 110, "S": 224}, "debye_temperature_of_the_mean_frequency_K": 354, "widest_gap_cm-1": 0, "zero_point_energy_meV_per_atom": 34.3, "vibrational_free_energy_meV_per_atom": {"50 K": 34, "100 K": 30, "200 K": 13, "298 K": -16, "600 K": -144, "1000 K": -374}, "vibrational_entropy_J_per_K_mol_atoms": {"50 K": 3.3, "100 K": 10.4, "200 K": 23.0, "298 K": 31.9, "600 K": 48.6, "1000 K": 61.2}, "isochoric_heat_capacity_J_per_K_mol_atoms": {"50 K": 6.4, "100 K": 14.5, "200 K": 21.2, "298 K": 23.1, "600 K": 24.5, "1000 K": 24.8}, "isochoric_specific_heat_at_298_K_J_per_g_K": 0.377, "mean_on_site_force_constant_N_per_m": {"Y": 121, "Sb": 119, "S": 102}, "rms_displacement_along_one_axis_at_298_K_Å": {"Y": 0.09, "Sb": 0.101, "S": 0.094}, "rms_displacement_along_one_axis_at_0_K_Å": {"Y": 0.041, "Sb": 0.04, "S": 0.052}, "rms_displacement_by_axis_at_298_K_Å": {"Y": {"a": 0.092, "b": 0.08, "c": 0.099}, "Sb": {"a": 0.107, "b": 0.099, "c": 0.099}, "S": {"a": 0.092, "b": 0.092, "c": 0.099}}}, "ground_state": {"method": "r²SCAN+rVV10", "program": "dft", "energy_above_hull_meV_per_atom": 32, "magnetic_order": "none"}, "notes_on_the_results": {"notes": ["The optical frequencies at Γ are without the shift of the longitudinal modes, which takes none above the highest.", "The zone's boundary is listed only where a wave doubles the cell. The softest mode there has 58% of its kinetic energy on Sb, 21% on Y and 21% on S, and moves the atoms mostly along b. Sb moves furthest.", "The spectrum has no gap wider than 6 cm⁻¹.", "The remaining notes are on the crystal's structure and ground state.", "The crystal's relaxation moved far from the starting structure.", "The crystal's strongest bonds, judged by their lengths, formed layers before its relaxation, and now form a three-dimensional network."]}, "run_times": {"this_property": ["r²SCAN+rVV10 single point (10 atoms, 96 k-points): 19 s on 4 vCPUs (AMD EPYC).", "r²SCAN+rVV10 single point, 82 runs: from 7 s (10 atoms, 96 k-points) to 17 s (20 atoms, 48 k-points) on 16 vCPUs (AMD EPYC), summing to 16 min.", "r²SCAN DFPT permittivity and Born charges with their ground state (10 atoms, 90 k-points, further k-points of its own for the field's response): 24 s on 16 vCPUs (AMD EPYC).", "phonopy, phonon spectrum and thermal properties from given force constants (10 atoms): 5 s on 4 vCPUs (Intel Xeon).", "phonopy, phonon density of states from given force constants (10 atoms): 3 s on 4 vCPUs (Intel Xeon).", "phonopy, phonon dispersion from given force constants (10 atoms): 3 s on 4 vCPUs (Intel Xeon).", "Together these used 4.4 vCPU-hours."]}}